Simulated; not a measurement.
{"formula": "PdMo(NH3)4O4", "space_group": "I4_1/amd", "property": "refractive index and optical absorption", "method": {"name": "r²SCAN+rVV10 by independent particles, moved to HSE06's gap, without excitons, local fields, phonons or spin–orbit coupling", "program": "dft", "known_error": "In our tests on three crystals of molecules or rare-gas atoms the refractive index was 6 to 9% too high, partly because their relaxed cells are denser than the measured ones."}, "notes": ["If this gap lies between the filled and the empty d levels of Pd, excitations within that shell can absorb light far below it.", "The onsets rest on HSE06's gap, which is too narrow in such crystals, and leave out excitons, which lower a real edge and so take back much of that error, or reverse it. In our two tests, that gap lay 0.3 and 0.4 eV above the measured edge of absorption.", "The remaining notes are on the crystal's structure and ground state.", "In a crystal of molecules, the gap in r²SCAN+rVV10 was typically 35 to 45% narrower than by G₀W₀ in our tests."], "structure": {"origin_choice": 2, "cell": {"a": 7.394, "c": 15.436}, "sites": [["Pd", "4a", 0, 0.75, 0.125], ["Mo", "4b", 0, 0.25, 0.375], ["O", "16h", 0, 0.0538, 0.3094], ["N", "16h", 0, 0.0264, 0.1254], ["H", "16h", 0, 0.0614, 0.19], ["H", "32i", 0.1113, 0.0835, 0.0968]], "relaxed_in": "r²SCAN+rVV10", "starting_structure": "a calculated one from the Materials Project"}, "values": {"refractive_index_at_long_wavelengths": 1.73, "electronic_permittivity": 3.01, "refractive_index_at_589_nm": 1.76, "refractive_index_at_589_nm_by_polarisation": {"across c": 1.78, "along c": 1.72}, "birefringence_at_long_wavelengths": 0.055, "birefringence_at_589_nm": 0.06, "abbe_number": 39, "onset_of_direct_absorption_at_1_per_μm_eV": 5.59, "onset_above_band_gap_eV": 0.53, "onset_of_direct_absorption_at_10_per_μm_eV": 6.11, "direct_absorption_at_589_nm_per_μm": 0, "efficiency_of_an_ideal_solar_cell_0.5_μm_thick_by_direct_absorption_percent": 0.0}, "ground_state": {"method": "r²SCAN+rVV10", "program": "dft", "energy_above_hull_meV_per_atom": 0, "magnetic_order": "none"}, "notes_on_the_results": {"notes": ["Every transition is moved up by 1.58 eV, which makes the least direct gap 5.08 eV, as in HSE06. That is also its band gap, to within 0.02 eV.", "The transition across r²SCAN+rVV10's least direct gap, at Γ, is forbidden or nearly so: its Kane energy 2|p|²/m is under 0.01 eV. The first transition at that point whose mean Kane energy is 1 eV or more lies 1.80 eV higher.", "Direct absorption that is under 1 per μm, but can still matter in a thick piece, begins at the least direct gap of 5.08 eV.", "Some polarisation reaches 1 per μm at 5.39 eV, and at 5.62 eV all of them do, a spread of 0.23 eV. By axis, it is first reached at 5.62 eV across c and 5.39 eV along c. In between, the strongest absorption falls back to 0.82 per μm, at 5.54 eV.", "Up to 12 eV, the mean ε₂, smoothed by 0.1 eV, has 5 peaks, of which the lowest in energy and the most prominent are 0.54 at 6.2 eV, 6.8 at 7.0 eV, 4.5 at 9.6 eV and 3.0 at 11.3 eV."]}, "run_times": {"this_property": ["HSE06 single point with band energies (44 atoms, 16 k-points, bands at 5 k-points): 26 s on 16 vCPUs (AMD EPYC).", "r²SCAN+rVV10 single point with independent-particle optics (44 atoms, 36 k-points, 18-point k-mesh for the optics, 212 bands, k·p interpolation between the k-points): 93 s on 4 vCPUs (AMD EPYC).", "r²SCAN+rVV10 single point with independent-particle optics (44 atoms, 36 k-points, 1 k-point for the optics, 82 empty bands): 17 s on 16 vCPUs (AMD EPYC).", "Together these used 18 vCPU-minutes."]}}